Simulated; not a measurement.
{"formula": "LaSc2Ir9", "space_group": "R-3m", "property": "optical response and colour of a metal", "method": {"name": "r²SCAN", "program": "dft", "known_error": "In our tests on 21 metals, its reflectance near 633 nm missed the measured one by 4 percentage points in the median, but by 19 to 28 in copper, TiN and AuAl₂, and in an earlier test by 38 in VN."}, "notes": ["The spectrum is that of independent particles, without local fields or spin–orbit coupling. The free electrons' damping isn't calculated, but taken as 0.1 eV. The transitions between bands are smeared by 0.1 eV, and their lifetimes, which would smooth peaks and dips, are left out.", "A reflectance is a flat surface's at normal incidence, and the colour is that of its mirror reflection in daylight. They and ε are means over polarisations. The film is free-standing and has that mean ε, and the sunlight is AM1.5G. The sphere is far smaller than the wavelength, and a value for a range is a mean over photon energy.", "r²SCAN misplaces the f levels of La, so the transitions from or to them are unreliable.", "The lowest plasmon is taken as the first energy at which ε₁ rises through zero with an ε₂ under 2, or under 5 if that zero is sharp."], "structure": {"cell": {"a": 5.262, "c": 25.744}, "sites": [["La", "3a", 0, 0, 0], ["Sc", "6c", 0, 0, 0.1401], ["Ir", "3b", 0, 0, 0.5], ["Ir", "6c", 0, 0, 0.3343], ["Ir", "18h", 0.1648, 0.8352, 0.2485]], "relaxed_in": "r²SCAN", "starting_structure": "a calculated one from the Alexandria database"}, "values": {"unscreened_plasma_energy_of_free_electrons_eV": 3.2, "least_unscreened_plasma_energy_over_polarisations_eV": 3.12, "polarisation_of_plasmon_and_onset": "none, as they are those of the mean ε", "lowest_plasmon_eV": null, "interband_onset_eV": null, "reflectance_percent": {"450 nm": 63, "550 nm": 66, "633 nm": 66, "650 nm": 66}, "permittivity_at_633_nm": {"ε1": -7.5, "ε2": 33}, "interband_ε2": {"0.5 eV": 112, "0.75 eV": 68, "1 eV": 63, "1.25 eV": 57, "1.5 eV": 46, "2 eV": 33, "3 eV": 18, "5 eV": 8.1}, "plasmonic_quality_−ε1/ε2_at_633_nm": 0.23, "colour_CIELAB": {"L*": 85, "a*": -1, "b*": 2, "C*": 3}, "sunlight_absorbed_by_an_opaque_piece_percent": 33, "daylight_through_a_10_nm_film_percent": 13, "width_of_hyperbolic_range_eV": 0.0, "absorption_of_a_small_sphere_in_water_um2_per_um3": {"400 to 700 nm": 11, "700 to 1350 nm": 2.9}, "mean_interband_ε2_from_800_to_2500_nm": 65}, "ground_state": {"method": "r²SCAN", "program": "dft", "energy_above_hull_meV_per_atom": 66, "magnetic_order": "none"}, "notes_on_the_results": {"notes": ["The free electrons' plasma energy is 3.20 eV (3.1 across c and 3.4 along c). The mean ε₁ first rises through zero at 0.82 eV, but with an ε₂ of 67 that is too damped to count as a plasmon. The mean ε has no plasmon up to 24 eV.", "The mean ε₂ of the transitions between bands is already over 1 at 0.3 eV, the lowest energy that is looked at, so no onset is given.", "At 633 nm, depending on the polarisation, it reflects 63% across c and 71% along c, a contrast of 8 points.", "The absorption of a small sphere of it in water has no strong, clear peak between 0.5 and 5 eV, but rises to 66 μm² per μm³ by 5 eV. The sphere's plasmon needs ε₁ near −3.5 and a small ε₂.", "From 1.00 eV to 1.19 eV, ε₁ is negative for one polarisation and positive for another, and that is the widest of several such stretches. But to count as hyperbolic it has to be larger in size than ε₂ in both, and no such range is 0.05 eV wide. Within that stretch it comes nearest at 1.15 eV, where ε is −4.3 + 54i across c and 6.5 + 79i along c."]}, "run_times": {"this_property": ["r²SCAN single point with independent-particle optics (12 atoms, 256 k-points, 223 bands, k·p interpolation between the k-points): 74 s on 4 vCPUs (AMD EPYC)."]}}